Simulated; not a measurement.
{"formula": "Mg3Sb2", "space_group": "Fdd2", "property": "Bader charges", "method": {"name": "r²SCAN+rVV10, with Bader's analysis of the density", "program": "our DFT code", "known_error": "In our tests on over 100 crystals, our DFT code's and VASP's mean charges of an element differed by 0.01 e in the median, and by about 0.3 e at most, in perchlorates, where our DFT code's match a calculation with all the electrons."}, "notes": ["A Bader charge is not an oxidation state: in a salt it's usually smaller, and in an alloy it also counts how the atoms share the space.", "Our own script averages the atoms' charges, and gives any maximum of the density on a bond between two like atoms of a non-metal or metalloid to those atoms.", "The values leave out spin–orbit coupling."], "caution": "The crystal's structure or ground state is in some doubt; see the notes after the results.", "values": {"mean_charges_e": {"Mg": 1.55, "Sb": -2.33}, "mean_basin_volumes_Å3": {"Mg": 8.5, "Sb": 58.6}}, "structure": {"cell": {"a": 14.847, "b": 16.352, "c": 4.704}, "sites": [["Mg", "8a", 0, 0, 0], ["Mg", "16b", 0.0126, 0.1795, 0.4302], ["Sb", "16b", 0.0937, 0.3383, 0.4319]], "relaxed_in": "r²SCAN+rVV10", "starting_structure": "a calculated one from the Alexandria database"}, "ground_state": {"method": "r²SCAN+rVV10", "program": "our DFT code", "energy_above_hull_meV_per_atom": 106, "magnetic_order": "none"}, "notes_on_the_results": {"notes": ["The remaining notes are on the crystal's structure and ground state.", "The crystal lies 106 meV per atom above another structure of this formula, one from the Materials Project in space group Ia-3.", "Another structure of this formula, a measured one (COD 1539534) in space group P-3m1, lies 99 meV per atom below the crystal.", "In r²SCAN+rVV10, a gap as narrow as this crystal's is often half the real one, or less."]}, "run_times": {"this_property": ["Our DFT code, r²SCAN+rVV10 single point with Bader charges (10 atoms, 160 k-points): 83 s on 4 vCPUs (Intel Xeon)."]}}